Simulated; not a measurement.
{"defect": "a dangling bond on O, backed by one Si", "passivant": "Cl in place of the O", "place": "3.7 Å into the amorphous SiO₂ from interface 1, Si(001) under SiO₂", "stack": "SiO₂ on Si(001)", "series": ["one dangling bond's passivants (at H141, a dangling bond on O, backed by one Si) in a stack of SiO₂ on Si(001), by the passivant"], "model": "The clean cell has 258 atoms and is 12.2 × 12.2 Å in the plane. It repeats 18 Å of Si and 12 Å of amorphous SiO₂, with no vacuum. In the plane the Si has r²SCAN's lattice constant (a = 5.444 Å). The film is one small, fully bonded network of about 2.3 g/cm³, which stands in for the glass. The channel's atoms with one, two and three bonds to O number 2, 6 and 2 at interface 1, and 4, 5 and 2 at interface 2. The cell is one of 48 networks that were annealed by switching bonds under a model of springs, with six H atoms on chosen sorts of site. The learned potential PET-MAD relaxed the lowest, and r²SCAN chose among eight for a low energy, a clean gap, a small field in the channel and a usual density. The cell was aged until 47 anneals and pushes with PET-MAD proposed nothing that r²SCAN put 0.01 eV lower. r²SCAN then relaxed its atoms and its period. A real interface has many local structures, and this is only one.", "method": "Plane-wave PAW DFT in our DFT code, with waves that fade out about a cutoff of 510 eV and end at 561, the one k-point (¼, ¼, ¼) and 0.01 eV of Gaussian smearing. The meta-GGA r²SCAN and the screened hybrid HSE06 each relaxed all the atoms, at a fixed lattice. The learned potential PET-MAD, which knows no charge, relaxed 10 starts of the bare defect and 12 with the passivant, and proposed their forms. Rough neutral single points, and then the relaxed states' orbitals, suggested which charges could be stable with the Fermi level between about -1.6 and 2.7 eV on HSE06's scale below. No charge past ±4 was tried, nor past ±2 in a cell that differs from the clean one only by an O atom or an added H. r²SCAN relaxed the likeliest forms, and any that were built by rule, with the charge 0 or −1 when bare and 0 with the passivant. For the bare neutral, HSE06 also had three starts with the O pushed 0.45 Å aside. HSE06 relaxed the lowest of them, and further starts. Each charge's lowest state was then solved again with a free spin and a search for lower electronic states. A charge counts only if it stays at the defect, and its periodic images are removed by this study's own solution of Komsa and Pasquarello's model for layered dielectrics. The single points are only of the charges that HSE06 holds. So small a cell can't show a shallow level. A layer's band edges are calculated apart, in the same functional on a k-mesh, and lined up by the potential at its inner atoms. They are the bulk material's, and lack a thin layer's confinement, though a monolayer's are those of the lone sheet. A crystal's have r²SCAN's shift from spin–orbit coupling, which nothing else has, and a glass's lie in the tails of its bands. No energy has vibrations or temperature.", "known_errors": "Against 10 measured activation energies of H₂'s reaction with dangling bonds and of the H's loss, with zero-point terms, HSE06 was 0.35 eV off on average (16% of their size). That missed our marks, but beat predicting no change between like cases. The others' mean misses were: HISS 0.36 eV (17%), r²SCAN 0.39 eV (18%). At the Si and Ge of a channel, its barriers counted from H₂ in the gas were on average 0.33 eV too low (21%), and its energies to free an H atom 0.48 eV too high (18%). Some of the measured barriers count from H₂ dissolved in the oxide, which could move that first error by 0.1 eV (6%) either way. Those are all in Si, SiGe, SiC or SiO₂, and no other material's, passivant's or step's energy was checked. r²SCAN's anharmonic X–H stretches were on average 2.6% from 12 measured ones, some of them on free surfaces. That failed our check, as it did no better between like cases than predicting no change. Against 10 measured levels of dangling bonds at Si and SiC under SiO₂, HSE06 was 0.58 eV off on average (28% of the gap). That failed our check, as it did no better between like cases than predicting no change. On Si its +1/0 levels were on average 0.31 eV too low (28%), and its 0/−1 levels 0.13 eV too high (12%). On SiC those of a C adatom over a second-layer C, which may not be the measured centre, were 2.01 eV too high (62%). Against 46 measured levels of main-group defects in bulk crystals, placed in the middle of such stacks' channels, HSE06 gave a value for 43, and was 0.13 eV off on average (7% of the gap). That missed our marks, but beat predicting no change between like cases. Against 24 measured levels of transition metals placed likewise, HSE06 was 0.18 eV off on average (13% of the gap). That passed our check. Against 9 measured levels in insulators, which are less surely assigned, HSE06 gave a value for 7, and was 0.54 eV off on average (8% of the insulator's calculated gap), mostly too low. That missed our marks, but beat predicting no change between like cases. Against 36 measured valence offsets at insulators, HSE06 was 0.73 eV off on average (36% of their size), mostly too low. That missed our marks, but beat predicting no change between like cases. HSE06's isotropic hyperfine couplings were a median of 22% from 9 measured ones. That missed our marks, but beat predicting no change between like cases. This stack's HSE06 barrier for holes from Si into amorphous SiO₂, as a mean over its interfaces, is 0.74 eV (17%) under the median of 4 laboratories' measurements. This stack's HSE06 barrier for electrons from the valence edge of Si into amorphous SiO₂, as a mean over its interfaces, is 0.49 eV (12%) under the median of 2 laboratories' measurements. A 4×4 k-mesh moved r²SCAN's formation energies of seven defects by up to 0.03 eV (about 1%) in a stack on Si that is 12 Å wide, and a Si vacancy's by 0.18 eV (about 5%) in one of 11 Å. The search for forms had one round unless the method says two, and it can miss a lower one, above all in a glass. After one round, a harder search put some charge over 0.1 eV lower in r²SCAN in 18 of 70 random defects, by 0.55 eV on average (19% of those formation energies) and up to 1.3. After two, a third round did so in 8 of 50 others, by 0.47 eV on average (23% of those formation energies) and up to 1.0. A state with fewer than two unpaired electrons had our DFT code's light search for lower electronic states, and its standard one lowered none of 180 such states. In 139 defects, VASP's r²SCAN levels on the same structures differed by 0.02 eV on average (0.8% of the first layer's HSE06 gap). In 73 cases drawn at random, a wider search from another seed found a passivated form over 0.1 eV lower in r²SCAN for 21, by up to 3.44 eV (74% of its binding energy). In 69 cases, VASP's r²SCAN binding energy on the same structures differed by 0.03 eV on average (0.5%).", "notes": ["Bare: The defect may have further levels in its own layer's wider gap, since a charge whose orbital lies in the bands of Si can't be kept on it here.", "Bare: At a level outside the gap of Si, one of the two charges would in time give its carrier to those bands. It stays at the defect here, since this thin cell's gap is wider or its own atoms hold it.", "With the passivant: No other charge was run, as no form had an orbital at the defect that could take one in that range. This cell can't show a shallow level.", "With the passivant: The defect may have further levels in its own layer's wider gap, since a charge whose orbital lies in the bands of Si can't be kept on it here.", "Bare: In a separate study, in a cell of twice the area, charge 0 didn't stay at the defect or gave no result, so it may be bound only by the small cell."], "conventions": "Edges, levels and orbitals count from each functional's own valence edge of Si, where that layer comes nearest to the bare defect. A built-in field makes that edge vary with depth, which moves any energy that changes the charge. A binding energy is what it takes to remove the passivant, and a reaction energy is negative where passivation gives energy off. An energy at an edge or at mid-gap has the Fermi level there in Si, and each defect in its lowest held charge. Atoms keep their numbers in the clean stack, added ones follow those, and z runs across the layers. Each near atom is at its periodic image nearest the defect, so a bond may cross the cell's edge. An IAO charge is an atom's charge in our DFT code's intrinsic atomic orbitals.", "band_edges_eV": {"HSE06": {"Si": {"valence": 0.0, "conduction": 1.13}, "amorphous SiO₂": {"valence": -3.67, "conduction": 3.81}}, "HISS": {"Si": {"valence": 0.0, "conduction": 1.41}, "amorphous SiO₂": {"valence": -4.17, "conduction": 4.38}}, "TASK": {"Si": {"valence": 0.0, "conduction": 1.0}, "amorphous SiO₂": {"valence": -3.46, "conduction": 5.04}}, "r²SCAN": {"Si": {"valence": 0.0, "conduction": 0.76}, "amorphous SiO₂": {"valence": -3.08, "conduction": 3.29}}, "G₀W₀ from HSE06, in the bulk crystal, on HSE06's scale, with no like correction to the defect's levels": {"known_error": "G₀W₀'s edges aren't shown to be better than the hybrids'. It has no vertex terms or vibrations, its gap of Si is 1.41 eV, or 26% over the 1.12 measured at room temperature, and a start from r²SCAN made seven crystals' gaps 6 to 15% narrower.", "Si": {"valence": -0.55, "conduction": 0.86}}}, "reaction_energy_at_mid-gap_eV": {"exchanging atoms with Cl₂ molecules and O₂ molecules": {"HSE06": 0.17, "HISS": 0.14, "r²SCAN": 0.26}}, "effect on the gap of Si": {"bare, it has the charge −1 across the gap, as a fixed charge or an ionised acceptor; with the passivant, it is neutral across the gap": ["HSE06", "HISS", "r²SCAN"]}, "lowest_held_charges_as_the_Fermi_level_rises_through_that_gap": {"bare": {"HSE06": ["−1"], "HISS": ["−1"], "TASK": ["−1"], "r²SCAN": ["−1"]}, "passivated": {"HSE06": ["0"], "HISS": ["0"], "r²SCAN": ["0"]}}, "charge_transition_levels_eV": {"bare": {"0/−1": {"HSE06": -0.79, "HISS": -0.53, "TASK": -0.93}}, "passivated": "No deep level was found."}, "agreement_of_the_functionals": {"all_give_the_reaction_with_the_elements_one_sign": true, "all_give_one_effect_on_the_gap": true}, "bare_at_mid-gap_in_HSE06": [{"charge": "−1", "net_spin_moment_mu_B": 0, "atoms": [{"atom": "O140", "bonds_angstrom": {"Si165": 1.584, "Si149": 1.814}, "bond_angles_degrees": [138.7], "iao_charge": -0.94, "iao_charge_in_the_clean_stack": -0.85}], "new_bonds_angstrom": {"O140–Si149": 1.81}, "largest_move_of_a_host_atom_angstrom": {"within 5 Å": 1.25, "beyond": 0.64}, "included_correction_for_periodic_images_eV": 0.16}], "passivated_in_HSE06": [{"charge": "0", "net_spin_moment_mu_B": 0, "atoms": [{"atom": "Cl259", "bonds_angstrom": {"Si165": 2.017}, "iao_charge": -0.29}], "new_bonds_angstrom": {"Si165–Cl259": 2.02}, "largest_move_of_a_host_atom_angstrom": {"within 5 Å": 0.23, "beyond": 0.12}, "included_correction_for_periodic_images_eV": 0.0, "near_atoms_angstrom": {"Cl259": [0.0, 0.0, 0.0], "Si165": [-1.34, -1.48, -0.27], "O243": [-2.78, -0.89, 0.1], "O200": [-0.98, -2.74, 0.66], "O225": [-1.35, -2.0, -1.79], "H139": [0.38, 2.65, -1.4], "O241": [2.45, 1.77, -0.27], "O251": [1.97, -1.74, -1.9], "O252": [3.29, -0.66, 0.18], "O223": [-2.69, 0.71, 2.23], "O212": [-0.63, -1.74, 3.05], "Si138": [1.7, 3.03, -0.93], "Si149": [2.93, -2.02, -0.62], "Si167": [3.47, 0.88, 0.6], "Si152": [-3.64, -0.19, 1.27], "O193": [2.25, -3.13, 0.35], "Si142": [-0.68, -3.11, 2.2]}}], "run_times": ["r²SCAN relaxation in our DFT code, 8 runs (257 to 258 atoms): 54 to 459 s each on 16 vCPUs (AMD EPYC).", "search of the defect's forms with the learned potential PET-MAD, 2 runs (257 atoms): 249 to 300 s each on 16 vCPUs (AMD EPYC).", "r²SCAN single point with a search for lower states in our DFT code, 3 runs (257 to 258 atoms): 109 to 138 s each on 16 vCPUs (AMD EPYC).", "r²SCAN rough single points on the proposed forms in our DFT code, 3 runs (257 atoms): 21 to 88 s each on 16 vCPUs (AMD EPYC).", "HSE06 relaxation in our DFT code, 5 runs (257 to 258 atoms): 20 to 125 s each on one H100.", "HSE06 single point with a search for lower states in our DFT code, 2 runs (257 to 258 atoms): 33 to 34 s each on one H200.", "HSE06 relaxation in our DFT code, 3 runs (257 atoms): 16 to 136 s each on one H200.", "HSE06 single point with a search for lower states in our DFT code (257 atoms): 68 s on one H100.", "HISS single point with a search for lower states in our DFT code (257 atoms): 69 s on one H100.", "HISS single point with a search for lower states in our DFT code, 2 runs (257 to 258 atoms): 53 to 60 s each on one H200.", "TASK single point with a search for lower states in our DFT code (257 atoms): 35 s on one H100.", "TASK single point with a search for lower states in our DFT code (258 atoms): 103 s on 16 vCPUs (AMD EPYC).", "TASK single point with a search for lower states in our DFT code (257 atoms): 11 s on one H200.", "r²SCAN relaxation in our DFT code (258 atoms): 17 s on one H200.", "HSE06 relaxation in our DFT code (257 atoms): 260 s on 16 vCPUs (AMD EPYC).", "HSE06 single point with a search for lower states in our DFT code (257 atoms): 541 s on 32 vCPUs (AMD EPYC).", "HISS single point with a search for lower states in our DFT code (257 atoms): 611 s on 32 vCPUs (AMD EPYC)."]}